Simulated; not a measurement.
{"formula": "ZnSnAs2", "space_group": "I-42d", "property": "the gap's shift by zero-point motion and by warming, and its slope", "method": {"name": "the gap with temperature, starting from the crystal as relaxed in r²SCAN+rVV10", "program": "VASP 6.6.1; our DFT code; the learned potential PET-OMAD; the learned potential PET-MAD", "settings": {"functional": "r2SCAN"}, "run_in": "r²SCAN", "in_general": "Second-order perturbation theory (Allen, Heine and Cardona, non-adiabatic) shifts the ground state's band edges by PBEsol's or r²SCAN's harmonic phonons, corrected for long polar waves. Thermal expansion comes from a learned potential, which relaxes the crystal itself, and its effect from the ground state's method. Anharmonicity, spin–orbit coupling and excitons are omitted. PBE's zero-point shifts mostly lie within 25% of measured ones (Miglio and others, 2020), and slopes are usually too gentle. A run that names no functional takes r²SCAN where the tool allows that for the crystal, and otherwise PBEsol. In our tests on 15 crystals, r²SCAN's zero-point shifts were 40% over measured ones at the median. PBEsol's shifts are ABINIT's or Quantum ESPRESSO 7.5's, with our own pseudopotentials. r²SCAN's are VASP's, from displaced supercells. Our scripts join the sums and work out α, the expansion, supercells' force constants and, outside ABINIT, the longest waves."}, "values": {"zero-point_shift_of_the_gap_with_r²SCAN's_phonons_in_meV": null, "shift_of_the_gap_at_300_K_from_the_static_crystal's_with_r²SCAN's_phonons_in_meV": null, "change_of_the_gap_with_temperature_near_300_K_with_r²SCAN's_phonons_in_meV/K": null, "change_of_the_gap_with_temperature_near_300_K_at_a_fixed_lattice_with_r²SCAN's_phonons_in_meV/K": null, "zero-point_shift_of_the_gap_at_a_fixed_lattice_with_r²SCAN's_phonons_in_meV": null, "shift_of_the_gap_at_300_K_at_a_fixed_lattice_with_r²SCAN's_phonons_in_meV": null, "band_gap_at_300_K_with_r²SCAN's_phonons_in_eV": null, "Fröhlich_coupling_α_of_the_more_strongly_coupled_carrier_with_r²SCAN's_phonons": null}, "structure": {"cell": {"a": 5.84, "c": 11.715}, "sites": [["Zn", "4a", 0, 0, 0], ["Sn", "4b", 0, 0, 0.5], ["As", "8d", 0.2262, 0.25, 0.125]], "relaxed_in": "r²SCAN+rVV10", "starting_structure": "a measured one from the Crystallography Open Database"}, "notes_on_the_results": {"notes": ["The gap with temperature, by the non-adiabatic theory of Allen, Heine and Cardona in VASP, with r²SCAN's electrons and harmonic phonons in the ground state's own cell: no result. The long polar waves need the crystal's Born charges, which couldn't be had. The response to a field didn't converge with the k-points."]}, "run_times": {"this_calculation": ["Our DFT code, r²SCAN single point (8 atoms, 200 k-points): 13 s on 4 vCPUs (Intel Xeon).", "Our DFT code, r²SCAN DFPT permittivity and Born charges with their ground state, 2 runs (8 atoms): 29 min (200 k-points, 7,488-point non-uniform k-mesh for the field's response in a reduced basis) and 57 min (800 k-points, 13,600-point non-uniform k-mesh for the field's response in a reduced basis) on 32 vCPUs (AMD EPYC).", "The learned potential PET-OMAD, relaxation, and quasi-harmonic phonons in supercells (8-atom unit cell): 2.0 min on 4 vCPUs (AMD EPYC).", "Our DFT code, r²SCAN+rVV10 single point, 7 runs (8 atoms, 200 k-points): 14 to 20 s each on 4 vCPUs (Intel Xeon), summing to 2.0 min.", "Our DFT code, r²SCAN+rVV10 single point with band energies, 7 runs (8 atoms, 147 k-points, bands at 37 k-points): 22 to 27 s each on 4 vCPUs (Intel Xeon), summing to 2.8 min.", "The learned potential PET-MAD, relaxation, and quasi-harmonic phonons in supercells (8-atom unit cell): 2.6 min on 4 vCPUs (AMD EPYC).", "Together these used 46 vCPU-hours."]}}